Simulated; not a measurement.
{"formula": "CaPtP", "space_group": "I4_1md", "property": "relaxed structure and formation energy", "method": {"name": "r²SCAN", "program": "our DFT code", "known_error": "On compounds other than oxides and halides in our tests, it missed measured formation enthalpies by 0.06 eV per atom and volumes by 1.6% on average. Its competing phases and elements may have used any of our builds. Put on one zero, their energies agreed within 0.13 meV per atom in nine of ten, but about one magnetic run in fifty ended in another state."}, "notes": ["A learned potential took the relaxation's first steps, and DFT finished it. No distortion of lower symmetry was looked for, except any that an order of spins or orbitals brings, so the crystal may be unstable against one.", "The values with spin–orbit coupling rest on a further run, with no atom moved. All the others leave it out. In our tests on six compounds, our DFT code and VASP differed by 0.01 eV per atom on average in the coupling's effect on the formation energy.", "The hull is built from a list of measured and predicted phases of these elements, in the same method. Most of those were relaxed by a learned potential and then loosely by DFT, which in a few left the potential's cell as it was.", "In our tests the cohesive energies of 22 transition metals missed by 0.4 eV per atom on average, and a compound carries its elements' errors in proportion.", "The states at the Fermi level are averaged over about 0.1 eV.", "The formation energy is relative to fcc Ca, fcc Pt and black P (measured enthalpies usually start from red P or else from white P, which lies higher)."], "structure": {"cell": {"a": 4.063, "c": 14.188}, "sites": [["Ca", "4a", 0, 0, 0], ["Pt", "4a", 0, 0, 0.4154], ["P", "4a", 0, 0, 0.581]], "relaxed_in": "r²SCAN", "before_relaxation": {"source": "a calculated one from the Alexandria database", "space_group": "I4_1md", "cell": {"a": 4.088, "c": 14.27}, "sites": [["Ca", "4a", 0, 0, 0], ["Pt", "4a", 0, 0, 0.4157], ["P", "4a", 0, 0, 0.5813]]}}, "values": {"formation_energy_eV_per_atom": -1.274, "energy_above_hull_meV_per_atom": 16, "cohesive_energy_eV_per_atom": 4.99, "band_gap_eV": 0.0, "states_at_fermi_level_per_eV_per_atom": 0.31, "unenhanced_sommerfeld_coefficient_mJ_per_K2_per_mol_of_atoms": 0.72, "density_g_per_cm3": 7.55, "volume_Å3_per_atom": 19.52, "magnetic_order": "none", "formation_energy_with_spin_orbit_eV_per_atom": -1.255, "band_gap_with_spin_orbit_eV": 0.0, "states_at_fermi_level_with_spin_orbit_per_eV_per_atom": 0.32, "dimensions_of_bonding": 3, "is_polar": true, "nearest_neighbours_Å": {"Pt–P": 2.35, "Ca–P": 3.09}, "neighbours": {"Ca": "6 P (4 at 3.09 and 2 at 3.14 Å) and 6 Pt (2 at 3.10 and 4 at 3.11 Å) [CaP₆ trigonal prism]", "Pt": "3 P (1 at 2.35 and 2 at 2.36 Å) [PtP₃ trigonal plane]", "P": "3 Pt (1 at 2.35 and 2 at 2.36 Å) and 6 Ca (4 at 3.09 and 2 at 3.14 Å)"}, "lowest_mixture_of_other_formulas": [{"formula": "Ca3Pt2P3", "space_group": "Cmcm", "share_of_atoms": 0.485, "formation_energy_eV_per_atom": -1.238, "structure_is_from": "Alexandria"}, {"formula": "Ca4Pt5P5", "space_group": "Cmcm", "share_of_atoms": 0.424, "formation_energy_eV_per_atom": -1.167, "structure_is_by_analogy": true}, {"formula": "CaPt2", "space_group": "Fd-3m", "share_of_atoms": 0.091, "formation_energy_eV_per_atom": -1.024, "structure_is_from": "the Materials Project"}], "energy_above_that_mixture_meV_per_atom": -85}, "notes_on_the_results": {"notes": ["Through its 6 P, Ca shares faces with 2 Ca, edges with 6 Ca and 6 Pt, and corners with 12 Ca (Ca–P–Ca 135 to 136°) and 6 Pt. Through its 3 P, Pt shares edges with 6 Ca, and corners with 6 Ca and 6 Pt (Pt–P–Pt 119 to 121°).", "The crystal lies 16 meV per atom above another structure of this formula, one from the Materials Project in space group Pmc2_1. That structure has a formation energy of −1.290 eV per atom and 19.7 Å³ per atom, and is listed with 12 atoms in its primitive cell. On its own mesh of k-points, that structure's gap is zero in r²SCAN. The Materials Project or the COD lists a sample in that space group.", "No lower state came from starting with parallel spins."]}, "run_times": {"relaxation_and_ground_state": ["The learned potential PET-MAD, first guess at the structure, which DFT may not use (6 atoms): 15 s on 4 vCPUs (AMD EPYC).", "Our DFT code, r²SCAN single point, 5 runs (6 atoms): from 12 s (72 k-points, spin-polarised) to 33 s (800 k-points) on 4 vCPUs (Intel Xeon), summing to 1.9 min.", "Our DFT code, r²SCAN relaxation (6 atoms, 400 k-points, 5 steps): 42 s on 4 vCPUs (Intel Xeon).", "Our DFT code, r²SCAN single point with band energies (6 atoms, 400 k-points, bands at 172 k-points): 32 s on 4 vCPUs (Intel Xeon).", "Our DFT code, r²SCAN single point with density of states (6 atoms, 147 k-points, 1,176-point k-mesh for the density of states): 24 s on 4 vCPUs (Intel Xeon).", "Our DFT code, r²SCAN+SOC single point with density of states (6 atoms, 147 k-points, 1,176-point k-mesh for the density of states): 15 s on 16 vCPUs (Intel Xeon).", "Together these used 19 vCPU-minutes."]}}